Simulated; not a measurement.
{"step": "MoCp2Cl2* → MoCp2Cl* + Cl*", "covered_by": "C2H5*, 6 in the cell, or 3.4 a nm²", "abbreviations": {"Cp": "cyclopentadienyl, C5H5"}, "face": "Mo(110)", "about": "Part of a network of reactions for the thermal atomic layer deposition of Mo on itself. The slab was cut from the crystal at rev-vdW-DF2's lattice (a = 3.149 Å), and is 6.7 Å thick, with its lowest 50% of atoms held. In rev-vdW-DF2's tests of this slab with Cl, CO and an adatom, a finer k-mesh than the energies' moved an energy of adsorption by up to 0.03 eV (1.5%), a wider cell (where the site was the same) by 0.02 eV (0.8%), and more held layers by 0.02 eV (0.9%), where the percentages are of those energies' mean size. ", "method": "Plane-wave PAW DFT in our DFT code. rev-vdW-DF2 made the structures and vibrations, from starts that learned potentials proposed, and r²SCAN+rVV10, optB88-vdW and RPBE are single points on those structures. optB88-vdW is close kin to rev-vdW-DF2, so their agreement shows little. RPBE has no dispersion, so it binds large fragments too weakly, to the slab and to each other. A star marks what is adsorbed. Energies are electronic, with no zero-point energy unless they say so. PET-MAD ran with D3 dispersion. The slab is Mo100, with its lowest 50 atoms held, in a cell of 1.75 nm² by 27.5 Å, with a dipole correction. Its k-mesh is 2×2 shifted for structures and 3×3 for energies, which are extrapolated from a Gaussian smearing of 0.2 eV. Each energy had a search for lower electronic states. rev-vdW-DF2's also tested for a magnet, and the other methods have spin only where it found one. In a bond or a structure the slab's atoms are marked (s) and the layer's (l), and z is from the slab's highest atom under the layer alone. Atoms count as bonded within 1.22 times the sum of their covalent radii plus 0.1 Å, and hollows of different stacking aren't told apart. Wavenumbers are with the slab held still, so by the reduced mass the stretch of a bond to one of its atoms is too low, by up to about half where that atom is much the lighter. The layer is held still too, so the stretch of a heavy atom's bond to one of its light atoms can be several times too low. The layer's copies are spectators, and whatever the equation names is added to them. Every structure has that same count, which stay whole on the slab but are arranged anew, and its energy is taken against the layer alone, as its own search arranged it, which needn't be the lowest way. What is added can squeeze the spectators into the rest of a small cell, which can cost more than on a wide face at this coverage. Only a metal atom that is added, bare or in a complex, may bond to spectators, and not if one of its ligands is their like. Any other bond to one counts as another species, and so as another step. Whether such a layer would form, or last at a process's temperature, isn't tested here. Each reactant and product is at its lowest found, in a cell of its own with the whole layer. But MoCp2Cl2* was sought by landing the free molecule, so a lower form may lie behind a barrier. A path may pass through such a form, and the values still count from the given one.", "the_layer_alone_in_rev-vdW-DF2": {"copies_by_their_bonds": {"C to 1 Mo; C to 3 Mo; H to 1 Mo": 3, "C to 1 Mo; C to 3 Mo; H to 1 Mo (×2)": 2, "C to 1 Mo; C to 3 Mo; H to 1 Mo (×3)": 1}}, "search": "The learned potential PET-MAD began 18 scans and 40 guesses with the bonds half made, tried tops in 80 further arrangements of the spectators, and refined the lowest. A further search put DFT's top on the clean face among the spectators. DFT tried only the lowest few paths, and a lower one may exist. Moves between sites, of the spectators too, are taken to be faster than the step.", "known_errors": ["Against 15 barriers of small molecules on Ru, Rh, Ir and NiAl, derived from measurements (three are those of functionals that match molecular beams, one of them RPBE), the mean absolute error was 0.41 eV (46% of the mean size) in rev-vdW-DF2, 0.50 (55%) in r²SCAN+rVV10, 0.35 (39%) in optB88-vdW and 0.16 (18%) in RPBE. On average rev-vdW-DF2 put the 7 from the gas 0.56 eV (77%) too low, the 5 splittings on the surface 0.29 eV (31%) too low and the 3 recombinations 0.28 eV (22%) too high. In rev-vdW-DF2, 29 differences between them of over 0.2 eV (0.87 on average) were 58% off, and 86% had the right sign. So rev-vdW-DF2 missed our pass mark (0.2 eV and 25%, with differences under 50% off and 85% right in sign). RPBE met it. Trends between faces are barely tested. No measured case had a halogen, a precursor or a large ligand, or was on Mo or a silicide.", "In all 26 whole reactions that were checked against tabulated enthalpies (of metal halides, carbonyls and RuO₄), all four methods put the way from the gaseous precursor to the film too far uphill, by a mean 1.6 to 1.9 eV a molecule (47% to 57% of the mean size). Their spread doesn't show this error, and how it's shared among the steps is unknown.", "That check is of clean faces. Among spectators only two values were checked, water's binding among O on Ru and CO's barrier to burning among O on Rh (with 0.44 of a layer, against the measured 0.5), and the mean absolute error was 0.18 eV (20% of the mean size) in rev-vdW-DF2, 0.33 (37%) in r²SCAN+rVV10, 0.18 (21%) in optB88-vdW and 0.27 (30%) in RPBE. These are too few for a pass.", "A lower arrangement may exist. A fragment that is no step's reactant has seldom had such a start.", "Of 161 random states and tops on covered faces, a search twice as long from another seed found one lower by over 0.1 eV for 29 (18%), by 1.12 eV at most, and only a higher one for 25. It found one for 1 of the 2 that had none.", "In 14 random cases with no spin in the narrower cells, VASP's r²SCAN+rVV10 gave the saddles' heights over their two ends within 0.008 eV of this program's on average (1.0% of their mean size), and 0.04 eV at worst."], "outcome": "The top is a saddle that was converged on DFT's forces, with a negative curvature along its mode. DFT relaxations from its two sides gave the structures before and after it. Those could stop at 0.05 eV/Å, so either may be a shelf and no true minimum.", "top_above_the_reactants_eV": {"covered": {"rev-vdW-DF2": 0.25}, "clean": {"rev-vdW-DF2": 0.26, "r²SCAN+rVV10": 0.28, "optB88-vdW": 0.28, "RPBE": 0.29}}, "top_above_the_free_molecule_eV": {"covered": {"rev-vdW-DF2": -2.09, "r²SCAN+rVV10": -2.44, "optB88-vdW": -2.05, "RPBE": 0.52, "range": "2.96 eV, 167% of their mean size (0.39 eV without RPBE)", "signs": "differ, but only by RPBE's"}, "clean": {"rev-vdW-DF2": -3.02, "r²SCAN+rVV10": -3.32, "optB88-vdW": -2.81, "RPBE": -0.64}}, "rise_of_the_top_from_the_clean_face_eV": {"rev-vdW-DF2": 0.93, "r²SCAN+rVV10": 0.89, "optB88-vdW": 0.76, "RPBE": 1.15, "range": "0.39 eV, 42% of their mean size (0.17 eV without RPBE)", "signs": "agree"}, "rates": {"about": "By transition-state theory, at kT/h over the highest in free energy of the top and the two sides, with no tunnelling, diffusion or count of equivalent paths. Where two fragments meet, a constant is per site, and is to be multiplied by both coverages. The adsorbate's atoms vibrate harmonically on a rigid slab, with imaginary modes and those under 50 cm⁻¹ raised to that, which understates the entropy of what is loosely bound. They leave out the layer's own vibrations and the entropy of its arrangements. The products apart have no energy here, so no rise to them is counted.", "°C": [200, 300, 400], "forward": {"rev-vdW-DF2_zero_point_change_to_the_top_eV": 0.0, "rev-vdW-DF2_prefactor_over_the_top_at_300_°C_per_s": "1.3e+12", "log10_rate_constant_per_s": {"rev-vdW-DF2": [9.4, 9.9, 10.2], "r²SCAN+rVV10": [8.6, 9.3, 9.7], "optB88-vdW": [8.6, 9.2, 9.7], "RPBE": [7.4, 8.2, 8.8], "range": [2.0, 1.7, 1.4], "range_without_RPBE": [0.8, 0.7, 0.5]}}, "from_the_gas": {"about": "Of an ideal gas that is trapped at every collision, and then either leaves or takes this step, on 15 sites a nm². It assumes a free way to where the path begins, which may be a ready hole in the layer, so the real chance may be orders of magnitude lower.", "collisions_per_site_and_s_at_10_Pa": [4700.0, 4300.0, 3900.0], "log10_chance_per_collision_if_the_way_in_is_free": {"rev-vdW-DF2": [0.0, 0.0, 0.0], "r²SCAN+rVV10": [0.0, 0.0, 0.0], "optB88-vdW": [0.0, 0.0, 0.0], "RPBE": [-9.7, -8.9, -8.3], "range": [9.7, 8.9, 8.3], "range_without_RPBE": [0.0, 0.0, 0.0]}}}, "in_rev-vdW-DF2": {"apart": {"MoCp2Cl2*": "C to 2 Mo (×4); C to 1 Mo; H to 1 Mo; Cl to 1 Mo"}, "along_the_path": {"before": {"eV_against_the_top_on_the_structures_mesh": -0.02, "parting_Mo1–Cl22_Å": 2.69, "bonded": "C to 2 Mo (×2); C to 1 Mo (×2); C to 3 Mo; H to 1 Mo; Cl to 1 Mo"}, "top": {"eV_against_the_top_on_the_structures_mesh": 0.0, "parting_Mo1–Cl22_Å": 3.12, "bonded": "C to 2 Mo (×2); C to 1 Mo (×2); C to 3 Mo; H to 1 Mo; Cl to 1 Mo"}, "after": {"eV_against_the_top_on_the_structures_mesh": -0.08, "parting_Mo1–Cl22_Å": 3.94, "bonded": "C to 2 Mo (×2); C to 1 Mo (×2); C to 3 Mo; H to 1 Mo; Cl to 2 Mo"}}, "at_the_top": {"bonds_to_the_slab_Å": {"C2–Mo(s)": [2.37, 2.54], "C4–Mo(s)": [2.45], "C6–Mo(s)": [2.33, 2.54, 2.64], "H7–Mo(s)": [2.11], "C8–Mo(s)": [2.26], "C10–Mo(s)": [2.33, 2.49], "Cl22–Mo(s)": [2.6]}, "own_bonds_Å": {"Mo1–C4": 2.31, "C2–C4": 1.49, "Mo1–C6": 2.17, "C4–C6": 1.5, "Mo1–C8": 2.16, "C6–C8": 1.53, "C2–C10": 1.49, "C8–C10": 1.5, "Mo1–C12": 2.35, "Mo1–C14": 2.22, "C12–C14": 1.44, "Mo1–C16": 2.18, "C14–C16": 1.45, "Mo1–C18": 2.26, "C16–C18": 1.44, "Mo1–C20": 2.37, "C12–C20": 1.41, "C18–C20": 1.43, "Mo1–Cl23": 2.44}, "bader_charge_e": -1.75, "bader_charges_e": {"Mo1": 1.35, "C2": -0.26, "C4": -0.26, "C6": -0.47, "C8": -0.35, "C10": -0.28, "C12": -0.1, "C14": -0.15, "C16": -0.15, "C18": -0.14, "C20": -0.11, "Cl22": -0.66, "Cl23": -0.65}, "work_function_eV": {"the_layer_alone": 3.22, "with_it": 3.49}, "wavenumbers_cm-1": "26i 42 61 65 68 87 98 112 123 154 158 187 229 250 280 327 346 355 375 404 499 531 577 579 582 668 690 718 760 769 779 789 791 805 810 821 837 852 875 891 913 927 956 981 985 993 1036 1053 1072 1098 1137 1172 1229 1238 1250 1316 1344 1396 1420 2654 2844 3007 3032 3048 3123 3128 3140 3141 3157", "to_the_nearest_spectators_Å": ["H5–H(l) 2.17", "Cl23–H(l) 2.59", "Cl22–H(l) 2.90"], "structure_Å": "Mo1 0.00 0.00 3.91; C2 2.57 -0.41 2.04; H3 3.53 -0.42 2.57; C4 1.59 0.67 2.37; H5 1.84 1.72 2.49; C6 0.29 0.22 1.77; H7 -0.64 0.85 1.89; C8 0.35 -1.25 2.19; H9 -0.49 -1.96 2.02; C10 1.77 -1.66 1.93; H11 2.11 -2.58 2.43; C12 0.05 0.17 6.26; H13 -0.37 1.03 6.76; C14 1.35 0.10 5.66; H15 2.13 0.85 5.76; C16 1.46 -1.18 5.01; H17 2.36 -1.59 4.54; C18 0.20 -1.86 5.17; H19 -0.05 -2.86 4.81; C20 -0.65 -1.02 5.95; H21 -1.69 -1.22 6.19; Cl22 -2.67 -0.83 2.51; Cl23 -0.66 2.35 4.00; Mo(s) 3.03 -1.50 -0.02; Mo(s) 2.08 1.02 0.00; Mo(s) 0.28 -1.55 -0.05; Mo(s) -0.63 1.06 -0.20; Mo(s) -2.48 -1.50 0.01; H(l) 3.49 2.92 3.23; H(l) -1.98 3.14 1.92; H(l) -5.17 0.54 3.01"}}, "notes": ["The two faces' tops are bound in unlike ways, so their difference includes a change of path."], "doubts": ["The barrier to getting through the layer from the gas has no estimate here, and may be what limits this step.", "Some of these results are doubtful; see the notes after them."], "notes_on_the_results": {"doubts": ["In rev-vdW-DF2 1 of 6 starts of MoCp2Cl2* didn't stay as they were. The lowest of those became MoH(cyclo[CCHCHCHCH])CpCl* + Cl*, 1.99 eV below the given state, which may be short-lived.", "On PET-MAD 6 of 56 starts of MoCp2Cl2* broke up, so it may split where it reaches the slab, as most of those starts put it in a ready hole in the layer. Its state is only the lowest that stayed whole.", "In rev-vdW-DF2 1 of 5 starts of MoCp2Cl2* on the clean face didn't stay as they were. The lowest of those became Mo(cyclo[CCHCHCHCH])CpCl* + Cl* + H*, 3.15 eV below the given state, which may be short-lived.", "On PET-MAD 28 of 64 starts of MoCp2Cl2* on the clean face broke up, so it may split as it lands. Its state is only the lowest that stayed whole."]}, "run_times": ["a search for a fragment's layers with the learned potential PET-MAD (233 atoms): 8,988 s on 16 vCPUs (AMD EPYC).", "anneals by molecular dynamics, and relaxations with a learned potential, and not DFT (142 atoms): 58 s on one shared H100.", "relaxations with a learned potential, and not DFT (142 atoms): 1 s on one shared H100.", "rev-vdW-DF2 relaxation of a slab in our DFT code, 4 runs (142 atoms): 191 to 238 s each on 16 vCPUs (AMD EPYC).", "rev-vdW-DF2 single point on a slab in our DFT code, with a search for lower electronic states, 2 runs (142 atoms): 90 to 806 s each on 16 vCPUs (AMD EPYC).", "a search for a fragment's poses with the learned potential PET-MAD (123 atoms): 696 s on 16 vCPUs (AMD EPYC).", "a search for a step's saddles with the learned potential PET-MAD, 3 runs (123 to 165 atoms): 1,199 to 2,912 s each on 16 vCPUs (AMD EPYC).", "a search for a fragment's poses among spectators with the learned potential PET-MAD (165 atoms): 1,153 s on 16 vCPUs (AMD EPYC).", "a run of our DFT code that needed more memory, 6 runs (142 to 165 atoms): 438 to 8,105 s each on 16 vCPUs (AMD EPYC, Intel Xeon).", "rev-vdW-DF2 search for a saddle and its ends in our DFT code, with the learned potential PET-MAD choosing the steps (165 atoms): 19,091 s on 32 vCPUs (Intel Xeon).", "rev-vdW-DF2 single point on a slab in our DFT code, with a search for lower electronic states, 2 runs (142 to 165 atoms): 434 to 542 s each on 32 vCPUs (AMD EPYC, Intel Xeon).", "r²SCAN+rVV10 single point on a slab in our DFT code, with a search for lower electronic states, 2 runs (142 to 165 atoms): 502 to 734 s each on 16 vCPUs (AMD EPYC, Intel Xeon).", "optB88-vdW single point on a slab in our DFT code, with a search for lower electronic states, 2 runs (142 to 165 atoms): 176 to 216 s each on 16 vCPUs (AMD EPYC, Intel Xeon).", "RPBE single point on a slab in our DFT code, with a search for lower electronic states, 2 runs (142 to 165 atoms): 120 to 288 s each on 16 vCPUs (AMD EPYC, Intel Xeon).", "rev-vdW-DF2 force constants of an adsorbate by finite differences in our DFT code, 4 runs (165 atoms): 1,776 to 3,831 s each on 32 vCPUs (Intel Xeon)."]}